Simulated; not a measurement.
{"formula": "CaYbBr4", "space_group": "C2/m", "property": "band gap", "method": {"name": "HSE06, without phonons or spin–orbit coupling, but for the values that name the coupling", "program": "dft", "known_error": "In our tests on two compounds of divalent ytterbium, HSE06's gap without spin–orbit coupling was 0.3 and 0.85 eV narrower than the measured one."}, "notes": ["The change that spin–orbit coupling makes to the gap is from HSE06 made self-consistent with it.", "HSE06 puts ytterbium's filled 4f levels too high, so a gap that starts from them is too narrow, and far too narrow with the coupling.", "Coordinates of k are in the reciprocal axes of the conventional cell.", "The remaining notes are on the crystal's structure and ground state.", "r²SCAN binds trivalent Yb too weakly, by about 0.6 eV for each Yb atom beyond its usual error, and divalent YbCl₂ by 0.4, in our tests against measurement.", "r²SCAN puts ytterbium's filled 4f states too high, so the real gap may be much wider than r²SCAN's."], "values": {"band_gap_eV": 3.29, "gap_type": "indirect, but nearly direct", "valence_top_at": "Γ", "conduction_bottom_at": "zone-boundary point k = (1, 0, 0)", "least_direct_gap_eV": 3.3, "least_direct_gap_at": "zone-boundary point k = (1, 0, 0)", "band_gap_with_spin_orbit_eV": 2.67, "gap_type_with_spin_orbit": "direct, or nearly so", "least_direct_gap_with_spin_orbit_eV": 2.67}, "structure": {"cell": {"a": 14.487, "b": 4.191, "c": 7.26, "beta": 120.07}, "sites": [["Ca", "2a", 0, 0, 0], ["Yb", "2d", 0, 0.5, 0.5], ["Br", "4i", 0.1259, 0, 0.4603], ["Br", "4i", 0.3744, 0, 0.0421]], "relaxed_in": "r²SCAN+rVV10", "starting_structure": "a calculated one from the Open Quantum Materials Database"}, "ground_state": {"method": "r²SCAN+rVV10", "program": "dft", "energy_above_hull_meV_per_atom": 1, "band_gap_eV": 1.0, "band_gap_with_spin_orbit_eV": 0.51, "magnetic_order": "none"}, "run_times": {"this_property": ["HSE06 single point with band energies, 2 runs (6 atoms): 29 s (30 k-points, bands at 1 k-point) and 88 s (108 k-points, bands at 6 k-points) on 16 vCPUs.", "HSE06+SOC single point with band energies (6 atoms, 30 k-points, bands at 1 k-point): 2.5 min on 16 vCPUs (Intel Xeon).", "Together these used 71 vCPU-minutes."]}}